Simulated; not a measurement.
{"formula": "Bi3TiNbO9", "space_group": "P2_1", "property": "spin–orbit splittings at the band edges", "method": {"name": "r²SCAN with spin–orbit coupling", "program": "dft", "known_error": "In our tests on 11 semiconductors with no atom heavier than tellurium, r²SCAN's split-off energies were typically 5% under the measured ones (in Carrier and Wei, arXiv:cond-mat/0403409), while its gaps are usually too narrow, and its spin splittings have had only one test against measurement (Sakano et al., arXiv:1205.3005)."}, "notes": ["The bands, and so the gap, were made self-consistent with spin–orbit coupling, with no atom moved.", "Coordinates of k are in the reciprocal axes of the conventional cell.", "The remaining notes are on the crystal's structure and ground state.", "With spin–orbit coupling a gap in r²SCAN is usually too narrow, so it needn't be nearer the real one than the gap without."], "structure": {"cell": {"a": 5.398, "b": 5.459, "c": 12.936, "beta": 101.56}, "sites": [["Bi", "2a", 0.0239, -0.0077, 0.1], ["Bi", "2a", 0.2587, 1, 0.4989], ["Bi", "2a", 0.43, 0.9779, 0.8978], ["Ti", "2a", 0.333, 0.5506, 0.6745], ["Nb", "2a", 0.1662, 0.5527, 0.3247], ["O", "2a", 0.0331, 0.5564, 0.1819], ["O", "2a", 0.0304, 0.7925, 0.6309], ["O", "2a", 0.0959, 0.2942, 0.6327], ["O", "2a", 0.2386, 0.7611, -0.0006], ["O", "2a", 0.2602, 0.2611, -0.0001], ["O", "2a", 0.3257, 0.5961, 0.4998], ["O", "2a", 0.3404, 0.5723, 0.8134], ["O", "2a", 0.3676, 0.8733, 0.33], ["O", "2a", 0.4708, 0.3715, 0.3302]], "relaxed_in": "r²SCAN", "starting_structure": "a calculated one from the Materials Project"}, "values": {"r²SCAN_gap_without_the_coupling_eV": 2.94, "r²SCAN_gap_with_the_coupling_eV": 2.74, "valence_top_at": "near k = (0.25, 0, −0.17)", "conduction_bottom_at": "near k = (0, 0, 0.25)", "valence_spin_splitting_meV": 4, "conduction_spin_splitting_meV": 98, "conduction_spin_splitting_coefficient_α_eV_Å": 0.49}, "measured": ["Measured on Bi3TiNbO9 (Cmc21): band gap 3.1 eV.", "Measured on Bi3TiNbO9 (Cmc21): band gap 3.1 eV (undoped)."], "ground_state": {"method": "r²SCAN", "program": "dft", "energy_above_hull_meV_per_atom": 0, "magnetic_order": "none"}, "notes_on_the_results": {"notes": ["Without the coupling, neither edge is a threefold level that lies clear of the other bands, so no split-off energy is given.", "Spins at the valence edge: the band's two branches lie 4.0 meV apart. The edge is a valley away from the k-points at which time reversal makes them meet, so it has no linear coefficient.", "Spins at the conduction edge: the band's two branches lie 98 meV apart. The edge lies 0.124 Å⁻¹ from Γ, where time reversal makes them meet, and 33 meV lower than the band there. Near Γ they part by 2αk, with a linear coefficient α of 0.49 eV Å along [1 0 3], 0.33 roughly along [1 0 0], and next to nothing at right angles to both. The spins keep mostly to one axis, along [1 0 0]. Their component along it makes up 100% of their squared length, with each direction of k weighted by its splitting squared. But the spin–orbit field that splits the branches keeps less to one axis than the spins do, since they follow it more fully along some axes than along others. The field's share, which is the largest α² over the sum of α² along α's three principal axes, is 69%, and counts as the overall share. Rashba's pattern makes up 53% of the spins' squared length, with the same weights.", "The remaining notes are on the crystal's structure and ground state.", "Without spin–orbit coupling, a wide gap in r²SCAN of an oxide of Bi is typically within about 10% of the measured edge of absorption."]}, "run_times": {"this_property": ["r²SCAN+SOC single point with band energies (28 atoms, 30 k-points, with a search for the band edges over many further k-points): 2.3 min on 16 vCPUs (AMD EPYC)."]}}